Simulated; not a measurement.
{"formula": "LiTl3Sb2Se6", "space_group": "C2/m", "property": "plasma frequency and Fermi velocity", "method": {"name": "r²SCAN+rVV10", "program": "The DFT code and BoltzTraP2 26.3.1", "known_error": "In our tests on 28 metals, its plasma frequencies missed the measured ones by 13% in the median and were mostly too high, most of all in the magnets Fe and FeSn, at 1.7 and 2.6 times the measured."}, "notes": ["BoltzTraP2 interpolated the bands from 4227 irreducible k-points. The sums over the Fermi surface are at 300 K, without spin–orbit coupling. The plasma frequency is Drude's, unscreened. All electrons are taken to have one mean free path λ, which isn't calculated. Correlations that make electrons heavier are left out."], "structure": {"cell": {"a": 7.073, "b": 12.307, "c": 7.505, "beta": 108.17}, "sites": [["Li", "2a", 0, 0, 0], ["Tl", "2d", 0, 0.5, 0.5], ["Tl", "4h", 0, 0.1622, 0.5], ["Sb", "4g", 0, 0.3338, 0], ["Se", "4i", 0.261, 0, 0.7902], ["Se", "8j", 0.2421, 0.167, 0.2227]], "relaxed_in": "r²SCAN+rVV10", "starting_structure": "a calculated one from the Alexandria database"}, "values": {"plasma_frequency_eV": 2.72, "rms_fermi_velocity_1e5_m_per_s": 4.28, "resistivity_times_mean_free_path_1e-16_ohm_m2": 30.2, "lowest_plasma_frequency_eV": 2.27, "highest_plasma_frequency_eV": 2.99, "resistivity_times_mean_free_path_along_best_axis_1e-16_ohm_m2": 25.0, "resistivity_times_mean_free_path_along_worst_axis_1e-16_ohm_m2": 42.4}, "ground_state": {"method": "r²SCAN+rVV10", "program": "dft", "energy_above_hull_meV_per_atom": 26, "magnetic_order": "none"}, "notes_on_the_results": {"notes": ["The plasma frequency is 2.99 eV at 13° from [10−1], 2.84 at 16° from [101] and 2.27 along b, with a root mean square of 2.72. On their own k-mesh, these sums have 0.40 states per eV and atom at the Fermi level.", "The resistivity times λ is 25.0 × 10⁻¹⁶ Ω m² at 10° from [10−1], 28.1 at 14° from [101] and 42.4 along b, with a harmonic mean of 30.2."]}, "run_times": {"this_property": ["r²SCAN+rVV10 single point with band energies, 11 runs (12 atoms, 160 k-points): from 16 s (bands at 78 k-points) to 92 s (bands at 1,409 k-points) on 16 vCPUs, summing to 10 min.", "BoltzTraP2, band interpolation and Boltzmann transport, 4 runs (12 atoms): from 2 s (4 bands, 78 irreducible k-points) to 13 s (5 bands, 1,466 irreducible k-points) on 4 vCPUs (AMD EPYC), summing to 21 s.", "BoltzTraP2, band interpolation and Boltzmann transport (12 atoms, 5 bands, 4,227 irreducible k-points): 47 s on 32 vCPUs (AMD EPYC).", "Together these used 3.2 vCPU-hours."]}}